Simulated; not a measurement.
{"material": "P4₂/mnm TaO₂(100) on Pmmn Cu₃Sn(100)", "family": "joints between two conductors", "design": {"substrate": "Cu3Sn", "film": "TaO2", "fit": 1}, "method": "One abrupt interface between two stoichiometric slabs in vacuum, at 0 K, with the film strained to the substrate. Indices are on the axes of each space group's standard setting. Each crystal was relaxed beforehand in r²SCAN+rVV10 in VASP. The learned potential PET-MAD ranked its faces and endings, and with D3 chose the arrangement, and but for magnetic metals and some other magnets set the film's thinning and inner displacements and each slab's far face, which DFT holds as they are. r²SCAN+rVV10 in our DFT code (PAW, 480 eV, dipole correction) relaxed up to 6 Å on each side of the interface, and the same atoms of each slab alone, for up to three pairs of endings. The values are those of the pair with the highest work of separation less the cost of its two cuts, which is the potential's less what the bare slabs gain in DFT.", "check_against_measurements": {"summary": "The works were compared with published values for 30 pairs. The 6 pairs of solid elements, whose values rest on estimated surface energies, were 0.27 J/m² off (root mean square), but the 24 of a metal on a carbide, nitride or boride, mostly measured as liquid drops and then raised by 28% (the median by which the solid metals' calculated surface energies exceed their liquids' measured surface tensions), were 1.3 J/m² too high on average, and their differences hardly beat predicting none (1.15 against 1.26 J/m²). The work functions of 41 faces, nearly all of elements, were 0.31 eV off, and 0.11 eV too low on average. Works between other compounds, and the distance, are unchecked. About a fifth of the library was added after this comparison: most of its magnets, ordered alloys and semimetals, every crystal of over 24 atoms, and those with Pr, Nd or a noble gas.", "properties": {"work of separation": {"bar": "missed, with an error in a change of 1.18 J/m², against a bar of 0.45 and 1.44 for predicting no change", "least_change_taken_as_resolved": "1.45 J/m²"}, "contact potential": {"bar": "missed, with an error in a change of 0.41 eV, against a bar of 0.30 and 0.82 for predicting no change", "least_change_taken_as_resolved": "0.45 eV"}}}, "warnings": ["Nothing tests how far the two crystals would react in time, or whether this interface could be grown. Other faces, endings or oxygen contents can give very different values."], "caution": "Some of these results are doubtful; see the notes after them.", "substrate": {"formula": "Cu3Sn", "space_group": "Pmmn", "lattice_lengths_A": [4.282, 5.459, 4.757], "face": "(100)", "cells_in_the_ending": 1, "outer_planes_before_relaxing": "Cu₃Sn, Cu₃Sn at 2.1 Å", "on_the_relaxed_bare_face": "each element's outermost atom lies at a depth of 0.0 Å for Sn and 0.3 Å for Cu", "bare_work_function_eV": 4.75}, "film": {"formula": "TaO2", "space_group": "P4_2/mnm", "lattice_lengths_A": [4.948, 4.948, 2.853], "face": "(100)", "cells_in_the_ending": 1, "outer_planes_before_relaxing": "O, Ta at 1.1 Å, O at 2.1 Å, O at 2.5 Å", "on_the_relaxed_bare_face": "each element's outermost atom lies at a depth of 0.0 Å for O and 1.4 Å for Ta", "note": "The lattice lengths are the unstrained crystal's, and the bare levels the strained film's.", "bare_work_function_eV": 4.9}, "fit": "2 cells of TaO₂(100) on 1 of Cu₃Sn(100), with [010] along [001], in 26.0 Å² and 54 atoms; the film is strained by −3.9% and −4.3% in the plane and +4.5% along its normal", "values": {"work_of_separation_J_per_m2": 0.91, "shortest_distance_across_A": 2.11, "contact_potential_eV": 0.15}, "standard_errors": {}, "definitions": {"work_of_separation_J_per_m2": "The energy to part the interface into two relaxed slabs, with the film still strained.", "shortest_distance_across_A": "The shortest distance between an atom of the substrate and one of the film.", "contact_potential_eV": "The film's work function less the substrate's, on the bare faces that join."}, "search": ["the learned potential PET-MAD, with D3's dispersion, relaxed 32 placings, and has a work of separation of 0.86 J/m² for this one", "Cu₃Sn ends, before relaxing and in one cell of its face, in Cu₃Sn, Cu₃Sn at 2.1 Å", "TaO₂ ends, before relaxing and in one cell of its face, in O, Ta at 1.1 Å, O at 2.1 Å, O at 2.5 Å"], "other_endings": [], "bonding": "shortest distance across 2.11 Å (O–Cu, the film's atom first); contacts within 1.17 times their covalent radii and 0.7 Å of both atoms' shortest: O–Cu 7.7 per nm² at 2.11 Å, Ta–Cu 3.9 per nm² at 2.52 Å, Ta–Sn 3.9 per nm² at 3.43 Å", "structure": {"cell_A": [[4.757, 0.0, 0.0], [0.0, 5.459, 0.0], [0.0, 0.0, 38.4]], "symbols": "Cu Cu Cu Sn Cu Cu Cu Sn Cu Cu Cu Sn Cu Cu Cu Sn Cu Cu Cu Sn Cu Cu Cu Sn O Ta O O Ta O O Ta O O Ta O O Ta O O Ta O O Ta O O Ta O O Ta O O Ta O", "substrate_atoms": 24, "positions_from_the_learned_potential_A": [[3.82, 0.0, 7.12], [1.63, 1.41, 7.12], [1.63, 4.05, 7.12], [3.99, 2.73, 6.78], [0.87, 2.73, 9.19], [3.15, 1.42, 9.17], [3.16, 4.04, 9.17], [0.78, 0.0, 9.18], [3.8, 5.46, 11.29], [1.64, 1.39, 11.31], [1.64, 4.07, 11.31], [4.01, 2.73, 11.35], [0.99, 2.73, 13.44], [3.11, 1.31, 13.43], [3.11, 4.15, 13.44], [0.74, 5.46, 13.43], [3.86, 5.46, 15.61], [1.62, 1.36, 15.57], [1.63, 4.09, 15.58], [3.98, 2.73, 15.48], [0.76, 2.73, 17.63], [3.15, 1.4, 17.64], [3.15, 4.05, 17.63], [0.82, 5.46, 17.77], [4.54, 4.11, 31.62], [4.06, 2.74, 30.33], [2.7, 4.1, 29.69], [0.49, 2.74, 28.85], [1.75, 4.1, 27.88], [2.97, 2.73, 26.95], [0.56, 4.1, 26.33], [4.14, 2.74, 25.32], [2.93, 4.1, 24.4], [0.59, 2.74, 23.78], [1.77, 4.07, 22.75], [2.99, 2.74, 21.89], [0.52, 4.09, 21.19], [4.27, 2.74, 20.04], [2.87, 4.06, 19.64], [4.54, 1.38, 31.62], [4.06, 0.01, 30.33], [2.7, 1.37, 29.69], [0.49, 0.01, 28.85], [1.75, 1.37, 27.88], [2.97, 0.0, 26.95], [0.56, 1.38, 26.33], [4.14, 0.01, 25.32], [2.92, 1.37, 24.41], [0.61, 0.01, 23.76], [1.78, 1.41, 22.75], [2.99, 0.01, 21.93], [0.52, 1.39, 21.2], [4.1, 0.01, 20.24], [2.87, 1.42, 19.64]], "relaxed_positions_A": [[3.82, 0.0, 7.12], [1.63, 1.41, 7.12], [1.63, 4.05, 7.12], [3.99, 2.73, 6.78], [0.87, 2.73, 9.19], [3.15, 1.42, 9.17], [3.16, 4.04, 9.17], [0.78, 0.0, 9.18], [3.8, 5.46, 11.29], [1.64, 1.39, 11.31], [1.64, 4.07, 11.31], [4.01, 2.73, 11.35], [1.02, 2.73, 13.43], [3.13, 1.31, 13.46], [3.13, 4.15, 13.46], [0.75, 5.46, 13.43], [3.92, 5.46, 15.65], [1.65, 1.35, 15.58], [1.65, 4.12, 15.58], [4.03, 2.73, 15.52], [0.87, 2.73, 17.67], [3.14, 1.42, 17.65], [3.14, 4.05, 17.65], [0.82, 5.46, 17.85], [4.35, 4.1, 31.99], [3.88, 2.74, 30.7], [2.52, 4.1, 30.07], [0.31, 2.73, 29.23], [1.57, 4.1, 28.26], [2.78, 2.73, 27.32], [0.38, 4.1, 26.71], [3.96, 2.74, 25.7], [2.68, 4.11, 24.78], [0.24, 2.73, 24.02], [1.59, 4.02, 23.19], [2.74, 2.73, 22.22], [0.52, 4.1, 21.35], [4.64, 2.73, 19.98], [3.21, 4.04, 19.76], [4.35, 1.37, 31.99], [3.88, 0.01, 30.7], [2.52, 1.37, 30.07], [0.31, 0.0, 29.23], [1.57, 1.37, 28.26], [2.78, 0.0, 27.32], [0.38, 1.37, 26.71], [3.96, 0.01, 25.7], [2.68, 1.36, 24.78], [0.32, 0.0, 24.05], [1.59, 1.45, 23.19], [2.81, 0.0, 22.33], [0.52, 1.37, 21.35], [3.9, 0.0, 20.83], [3.21, 1.43, 19.76]], "largest_force_eV_per_A": 0.055}, "notes_on_the_results": {"warnings": ["Alone, the slab of TaO₂ has rearranged, moving an atom of O by 1.4 Å. Its bare levels are that slab's, and the work is measured against it."]}, "run_times": ["structure search with the learned potential PET-MAD and D3 (54 atoms): 109 s on 16 vCPUs (Intel Xeon).", "r²SCAN+rVV10 relaxation of a slab in our DFT code, 3 runs (24 to 54 atoms): 74 to 244 s each on 16 vCPUs (Intel Xeon).", "r²SCAN+rVV10 single point of a slab in our DFT code, 3 runs (24 to 54 atoms): 28 to 140 s each on 16 vCPUs (AMD EPYC, Intel Xeon)."]}